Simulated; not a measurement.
{"title": "Ligand's swap with surface hydrogen, on Si(100)-(2×1), with one H on each dimer atom: Ta(NtBu)(NEt₂)₃ swaps NEt₂ for the hydrogen of Si–H", "sort": "ligand's swap with surface hydrogen", "process": "Steps of this sort occur in area-selective deposition. These molecules and this surface are one of many combinations that were calculated for comparison, and need not be a working process.", "equation": "Si–H* + Ta(NtBu)(NEt₂)₃ → Si–NEt₂* + TaH(NtBu)(NEt₂)₂", "notation": "A star marks what is bound to the surface. NtBu is tert-butylimido and NEt₂ is diethylamido.", "surface": "Si(100)-(2×1), with one H on each dimer atom", "molecules": ["Ta(NtBu)(NEt₂)₃, (tert-butylimido)tris(diethylamido)tantalum (TBTDET)"], "method": {"slab": "The slab was cut from the bulk crystal, with 7 atomic layers and an H-capped back. The lowest 2 layers and their H are held. The cell has r²SCAN+rVV10's own lattice constants. This is the flat monohydride, whereas a wafer that was last cleaned in HF is rougher and richer in H. For this record DFT relaxed all but the 32 held atoms of the slab's 80 (Si₅₆H₂₄), in a periodic cell of 10.87 by 10.87 Å at 90° (1.18 nm²) that is 32.5 Å high. Any DFT that went into making the slab beforehand, as for its lattice constants, was done in our DFT code, another plane-wave PAW code.", "dft": "Plane-wave PAW DFT in VASP 6.6.1, with a cutoff of 500 eV, a 2×2 mesh of k-points shifted from Γ by 0.5 and 0.5 of a step, Gaussian smearing of 0.01 eV and a dipole correction. Each gas is one molecule in a box, at the same cutoff. The PAW datasets are VASP's C_GW_new, H_GW, N_GW_new, Si and Ta_sv_GW, whose projectors are applied in real space on slabs. Structures were converged on r²SCAN+rVV10's own forces, to 0.03 eV/Å unless a doubt says otherwise, by our optimiser, in which a learned potential only chooses the next point. Each energy is then a single point from a fresh start, with its total moment held at a whole number. Where a closed shell on a slab had orbitals that polarise easily, or a narrow gap, a start with opposed moments was tried too, and a triplet if that won, if the gap was narrow or, in r²SCAN+rVV10, if one atom had filled and empty levels close together. A molecule with a small gap was tried at other total moments. Other methods began from r²SCAN+rVV10's moments, and on a slab kept an open shell's total. The lowest state is given, and that search can miss a lower one. The values in HSE06-D3(BJ), rev-vdW-DF2 and RPBE are such single points on r²SCAN+rVV10's structures, and not those methods' own minima or saddles. RPBE has no dispersion term, so can put a state that dispersion binds, as it does a large adsorbed molecule, far too high. The values on a finer k-mesh are single points on the same structures. Short launches in RPBE start each run, seed its spins, and print the charges of r²SCAN+rVV10's orbitals, which they then hold still. Their energies and forces, of which VASP can warn, aren't used.", "search": "Paths were searched with the potential PET-MAD (PET-MAD-S 1.6, learned from r²SCAN without spin), with D3(BJ) added. From 2 choices of reacting atoms it relaxed 221 poses with the bonds half made, tried to climb from 40 of them to saddles, and drove the bonds from 20 other starts, and found 7 paths, repeats included. A second learned potential made 120 further searches for saddles and relaxed 200 poses of the adsorbed gas. The path that is given began as the second potential's proposal. 7 of the lowest paths were then tried in DFT. The record gives one that runs downhill from the gas if there is one, and otherwise the lowest, preferring those without side reactions. Each saddle has a negative curvature in DFT, and was followed down on both sides. A lower path, or another reaction altogether, may exist. Any barrier between the gas and the path's start wasn't searched for in DFT.", "clusters": "A value “on a cluster” is the slab's in HSE06-D3(BJ), plus the named method's less HSE06-D3(BJ)'s on C16H49N4Si4Ta, which is cut from each structure around the reacting atoms, with H on its 8 cut bonds. A gas is its own cluster. Those runs are PySCF's, all-electron and scalar-relativistic (X2C), with density fitting and no counterpoise correction. The functionals are in x2c-TZVPPall with added diffuse functions, and the VV10 and rVV10 terms are evaluated on densities that were converged without them. Whatever the cluster leaves out, such as most of a molecule's binding by dispersion, stays the hybrid's. As a test of the cut, the change from r²SCAN+rVV10 to HSE06-D3(BJ) in the reaction energy differs by 0.05 eV between cluster and slab, or 16% of that value. In six other cases, ωB97M-V's values on a cluster lay a mean 0.07 eV (6%) from its values on the whole slab in our DFT code, mostly binding more, and 0.19 eV (25%) for one adsorption.", "zero_point_terms": "They are harmonic, from the vibrations of 17 atoms at and around the reacting bonds, with all the others held. Each is for r²SCAN+rVV10's own states, and needn't suit a method whose value is between others. None is given for a value whose free molecule isn't wholly among those atoms. DFT's are from central differences of 0.03 Å, which soften the turning of an X–H, so that a free H₂'s or HF's reads up to about 200i cm⁻¹. "}, "known_errors": ["This sort of step hasn't been checked against measurements. Where 17 of our saddles' energies from the gas were set against experiments, mostly for small molecules on silicon and metals, r²SCAN+rVV10 was off by 0.38 eV on average (70% of their mean size), and too low in 16. On the same structures the error was 0.30 eV (55%) in rev-vdW-DF2, 0.28 eV (51%) in RPBE. These checks, and any counts of repeated searches, are from calculations in our DFT code, another code. On our DFT code's structures for 81 cases, VASP's barriers and energies differed from that code's by a mean 0.016 eV in r²SCAN+rVV10 (1.4% of their mean size), by 0.009 eV or less in HSE06-D3(BJ) and RPBE (under 1%), and by 0.031 eV in rev-vdW-DF2 (3%). In the 38 quickest of 64 cases that were repeated whole, r²SCAN+rVV10's values differed by a median 0.013 eV (1%). But three of those searches ended with another path or site, and had values up to fourfold, or 1.5 eV, apart.", "In 97 random steps of this kind, searched with one potential, a second search with twice the tries found a path more than 0.1 eV lower, or one with no barrier, in 16, where barriers averaged 0.9 eV. Three slower ones hadn't ended, and neither search can find a mechanism that wasn't among its routes.", "In our DFT code, a finer k-mesh moved barriers and reaction energies by under 0.01 eV on average (under 1%), and by 0.17 eV at most.", "Energies are electronic ones, extrapolated to no smearing, with no zero-point, thermal or entropy terms and no spin–orbit coupling. They hold for this slab and coverage, and the slab's size wasn't varied for this case."], "doubts": ["Some of these results are doubtful; see the notes after them."], "reacting_bonds": {"site_and_mechanism": "at a SiH bonded to three Si", "bonds_to_form": ["Si55–N98", "Ta81–H79"], "bonds_to_break": ["Si55–H79"], "bonds_free_to_break_or_stay": ["Ta81–N98"]}, "outcome": "One saddle was found on the path.", "values": [{"quantity": "barrier, for a part of the step", "definition": "The energy of the saddle less that of the adsorbed complex. The path itself starts 0.07 eV above the latter, and no barrier between those two was calculated.", "eV": {"r²SCAN+rVV10": 1.4, "HSE06-D3(BJ)": 1.43, "rev-vdW-DF2": 1.35, "RPBE": 2.3, "ωB97M-V on a cluster": null, "r²SCAN+rVV10 on a finer k-mesh": 1.4}, "agreement": "The slab's 3 methods with dispersion span 0.08 eV, or 6% of r²SCAN+rVV10's value.", "zero_point_term_to_add_eV": {"r²SCAN+rVV10": -0.01}}, {"quantity": "saddle's energy from the gas, for a part of the step", "definition": "The energy of the saddle less that of the reactants apart. It's negative where the saddle lies below the gas's level.", "eV": {"r²SCAN+rVV10": 0.48, "HSE06-D3(BJ)": 0.31, "rev-vdW-DF2": 0.39, "RPBE": 2.89, "ωB97M-V on a cluster": null, "r²SCAN+rVV10 on a finer k-mesh": 0.48}, "agreement": "The slab's 3 methods with dispersion agree on the sign, and span 0.17 eV, or 35% of r²SCAN+rVV10's value. RPBE, without dispersion, has the same sign as r²SCAN+rVV10."}, {"quantity": "reverse barrier, for a part of the step", "definition": "The energy of the saddle less that of the path's end.", "eV": {"r²SCAN+rVV10": 0.45, "HSE06-D3(BJ)": 0.54, "rev-vdW-DF2": 0.43, "RPBE": 0.05, "ωB97M-V on a cluster": null, "r²SCAN+rVV10 on a finer k-mesh": 0.45}, "agreement": "The slab's 3 methods with dispersion span 0.11 eV, or 24% of r²SCAN+rVV10's value.", "zero_point_term_to_add_eV": {"r²SCAN+rVV10": 0.01}}, {"quantity": "largest rise", "definition": "Each method's own largest rise from one state to a later one, between the reactants and the products, among the states that it calculated. In r²SCAN+rVV10 it's from the adsorbed complex to the saddle.", "eV": {"r²SCAN+rVV10": 1.4, "HSE06-D3(BJ)": 1.43, "rev-vdW-DF2": 1.35, "RPBE": 2.89, "ωB97M-V on a cluster": null, "r²SCAN+rVV10 on a finer k-mesh": 1.4}, "agreement": "The slab's 3 methods with dispersion span 0.08 eV, or 6% of r²SCAN+rVV10's value.", "zero_point_term_to_add_eV": {"r²SCAN+rVV10": -0.01}}, {"quantity": "adsorption energy", "definition": "The energy of the adsorbed complex less that of the reactants apart. It's negative where the gas binds, before it reacts. Only places near the reacting sites were searched.", "eV": {"r²SCAN+rVV10": -0.93, "HSE06-D3(BJ)": -1.11, "rev-vdW-DF2": -0.96, "RPBE": 0.59, "ωB97M-V on a cluster": null, "r²SCAN+rVV10 on a finer k-mesh": -0.93}, "agreement": "The slab's 3 methods with dispersion agree on the sign, and span 0.18 eV, or 19% of r²SCAN+rVV10's value. RPBE, without dispersion, has the opposite sign to r²SCAN+rVV10."}, {"quantity": "reaction energy", "definition": "The energy of the products apart less that of the reactants apart. It's negative where the step releases energy. The surface after was relaxed from this path's end, and may not be in its lowest form.", "eV": {"r²SCAN+rVV10": 0.35, "HSE06-D3(BJ)": 0.22, "rev-vdW-DF2": 0.27, "RPBE": 0.51, "ωB97M-V on a cluster": 0.22, "r²SCAN+rVV10 on a finer k-mesh": 0.35}, "agreement": "The slab's 3 methods with dispersion agree on the sign, and span 0.13 eV, or 37% of r²SCAN+rVV10's value. RPBE, without dispersion, has the same sign as r²SCAN+rVV10."}, {"quantity": "reaction energy before anything leaves", "definition": "The energy of the path's end less that of the reactants apart.", "eV": {"r²SCAN+rVV10": 0.02, "HSE06-D3(BJ)": -0.22, "rev-vdW-DF2": -0.04, "RPBE": 2.84, "ωB97M-V on a cluster": null, "r²SCAN+rVV10 on a finer k-mesh": 0.03}, "agreement": "The slab's 3 methods with dispersion lie on both sides of zero, and span 0.24 eV."}, {"quantity": "desorption energy of what leaves", "definition": "The energy of the products apart less that of the path's end. It includes the surface's relaxation afterwards, and no barrier to it was searched for.", "eV": {"r²SCAN+rVV10": 0.33, "HSE06-D3(BJ)": 0.45, "rev-vdW-DF2": 0.31, "RPBE": -2.33, "ωB97M-V on a cluster": null, "r²SCAN+rVV10 on a finer k-mesh": 0.33}, "agreement": "The slab's 3 methods with dispersion agree on the sign, and span 0.14 eV, or 42% of r²SCAN+rVV10's value. RPBE, without dispersion, has the opposite sign to r²SCAN+rVV10."}], "notes": ["Where two minima follow each other on the path, the saddle between them wasn't located. They can differ in conformation or in bonding.", "A separate search over sites and conformers found no product of this equation alone that lies more than 0.05 eV below this path's.", "No rate is given, since the barrier or the vibrations that were calculated don't support one.", "ωB97M-V on a cluster gave no energy for the saddle, the path's end and the adsorbed complex. Its cluster's calculation crashed, or ran out of time or memory.", "HSE06-D3(BJ)'s exact exchange is on VASP's coarser grid (PRECFOCK = Fast). "], "states": {"about": "All of these are r²SCAN+rVV10's, unless a key names another method. An atom's number is its place in the cell, and a bonded neighbour is any atom within about 1.3 times the sum of the covalent radii, which at a saddle can be a mere contact. Energies count from the surface before the step, with any arriving gas far away. An imaginary wavenumber is from DFT's curvature along a direction that the optimiser's model gave, so its size is roughly a lower limit. Stiff vibrations are the harmonic ones above 1300 cm⁻¹, of the atoms around the reacting bonds alone. A slab's gap and edges are those of the whole thin slab at its k-points, surface states and underside included, so they aren't the material's own. Those points omit Γ, so they can overstate even the slab's gap, and serve only to compare states. Where a molecule has no bound empty level, its LUMO is a state of its box. The dipole is the whole cell's, and is positive where its positive end is on top. Bader's charges are left out where their basins were doubtful, and on a slab with covalent bonds between like atoms, where their signs can mislead. Hirshfeld's are on another scale, and are usually several times smaller. ", "in_order": [{"state": "the surface before the step", "is": "a minimum", "lengths_Å": {"Si55–H79": 1.49}, "stiff_vibrations_per_cm": [2154, 2161], "bonded_neighbours_Å": {"Si55": "H79 1.49, Si47 2.35, Si42 2.36, Si54 2.41", "H79": "Si55 1.49"}, "hirshfeld_charges_e": {"Si55": 0.07, "H79": -0.07}, "gap_eV": {"r²SCAN+rVV10": 1.69, "HSE06-D3(BJ)": 2.12}, "band_edges_from_the_vacuum_eV": {"r²SCAN+rVV10": {"highest_filled": -5.25, "lowest_empty": -3.56}, "HSE06-D3(BJ)": {"highest_filled": -5.51, "lowest_empty": -3.39}}, "dipole_e_Å": 0.04}, {"state": "the arriving gas", "is": "a molecule of TaC₁₆H₃₉N₄", "lengths_Å": {"Ta81–N98": 1.98}, "bonded_neighbours_Å": {"Ta81": "N86 1.79, N98 1.98, N113 2.00, N128 2.02", "N98": "C97 1.46, C99 1.46, Ta81 1.98"}, "hirshfeld_charges_e": {"N98": -0.23}, "homo_lumo_gap_eV": {"r²SCAN+rVV10": 4.28, "HSE06-D3(BJ)": 4.84}}, {"state": "the adsorbed complex", "is": "a minimum off the path, the lowest that was found with the gas whole, which may lie at another site", "energy_eV": -0.93, "lengths_Å": {"Ta81–N98": 1.99, "H122–H74": 2.25, "H108–H80": 2.25}, "bonded_neighbours_Å": {"H74": "Si50 1.49", "H80": "Si56 1.49", "Ta81": "N86 1.79, N98 1.99, N113 2.01, N128 2.01", "N98": "C97 1.46, C99 1.46, Ta81 1.99", "H108": "C100 1.09", "H122": "C114 1.09"}, "hirshfeld_charges_e": {"H74": -0.06, "H80": -0.06, "N98": -0.22, "H108": 0.03, "H122": 0.02}, "gap_eV": {"r²SCAN+rVV10": 1.42, "HSE06-D3(BJ)": 2.12}, "dipole_e_Å": 0.18}, {"state": "the path's start", "is": "a minimum", "energy_eV": -0.86, "lengths_Å": {"Si55–N98": 5.19, "Ta81–H79": 4.3, "Si55–H79": 1.49, "Ta81–N98": 1.99}}, {"state": "the saddle", "is": "a saddle", "energy_eV": 0.48, "lengths_Å": {"Si55–N98": 2.28, "Ta81–H79": 3.45, "Si55–H79": 1.53, "Ta81–N98": 2.18}, "angles_deg": {"H79–Si55–N98": 76, "Ta81–N98–Si55": 116, "Si55–H79–Ta81": 90, "N98–Ta81–H79": 44}, "bonded_neighbours_Å": {"Si55": "H79 1.53, N98 2.28, Si42 2.42, Si54 2.42, Si47 2.50", "H79": "Si55 1.53", "Ta81": "N86 1.77, N113 1.97, N128 2.00, N98 2.18", "N98": "C97 1.48, C99 1.49, Ta81 2.18, Si55 2.28"}, "hirshfeld_charges_e": {"Si55": 0.1, "H79": -0.1, "N98": -0.18}, "gap_eV": {"r²SCAN+rVV10": 1.51, "HSE06-D3(BJ)": 1.92}, "dipole_e_Å": 1.01}, {"state": "intermediate 1", "is": "a minimum", "energy_eV": 0.46, "lengths_Å": {"Si55–N98": 2.05, "Ta81–H79": 3.31, "Si55–H79": 1.55, "Ta81–N98": 2.22}}, {"state": "the path's end", "is": "a minimum", "energy_eV": 0.02, "lengths_Å": {"Si55–N98": 1.83, "Ta81–H79": 1.97, "Si55–H79": 2.62, "Ta81–N98": 2.54}, "bonded_neighbours_Å": {"Si55": "N98 1.83, Si54 2.38, Si42 2.39, Si47 2.40", "H79": "Ta81 1.97", "Ta81": "N86 1.80, N128 1.98, N113 2.00, N98 2.54, H79 1.97", "N98": "C99 1.49, C97 1.49, Si55 1.83, Ta81 2.54"}, "hirshfeld_charges_e": {"Si55": 0.15, "H79": -0.19, "N98": -0.15}, "gap_eV": {"r²SCAN+rVV10": 1.55, "HSE06-D3(BJ)": 2.1}, "dipole_e_Å": 0.42}, {"state": "the surface after the step", "is": "a minimum", "lengths_Å": {"Si55–N98": 1.72}, "bonded_neighbours_Å": {"Si55": "N98 1.72, Si47 2.35, Si42 2.38, Si54 2.44", "N98": "C97 1.46, C99 1.46, Si55 1.72"}, "hirshfeld_charges_e": {"Si55": 0.15, "N98": -0.17}, "gap_eV": {"r²SCAN+rVV10": 1.6, "HSE06-D3(BJ)": 2.06}, "band_edges_from_the_vacuum_eV": {"r²SCAN+rVV10": {"highest_filled": -4.82, "lowest_empty": -3.22}, "HSE06-D3(BJ)": {"highest_filled": -5.14, "lowest_empty": -3.07}}, "dipole_e_Å": 0.27}, {"state": "the leaving gas", "is": "a molecule of TaC₁₂H₃₀N₃", "lengths_Å": {"Ta81–H79": 1.8}, "stiff_vibrations_per_cm": [1771], "bonded_neighbours_Å": {"H79": "Ta81 1.80", "Ta81": "N86 1.77, N113 1.98, N128 1.98, H79 1.80"}, "hirshfeld_charges_e": {"H79": -0.23}, "homo_lumo_gap_eV": {"r²SCAN+rVV10": 4.42, "HSE06-D3(BJ)": 5.28}}]}, "structures": {"about": "Positions in Å of the reacting groups and the atoms that hold them, with the vacuum along +z. The slab is periodic in its plane, so two bonded atoms may be printed a cell apart. The minima and saddles are r²SCAN+rVV10's.", "the path's start": "Si42 6.88 9.44 13.74; Si47 9.59 12.14 13.70; Si54 10.38 8.64 14.92; Si55 8.69 10.36 14.94; H79 8.37 10.74 16.35; Ta81 9.49 12.69 20.01; C82 11.04 15.93 18.17; C83 11.62 14.96 19.20; C84 12.92 14.34 18.66; C85 11.93 15.74 20.49; N86 10.67 13.92 19.48; H87 10.79 15.41 17.24; H88 11.75 16.73 17.94; H89 10.12 16.39 18.56; H90 13.67 15.12 18.46; H91 12.74 13.79 17.74; H92 13.34 13.64 19.40; H93 12.41 15.08 21.22; H94 11.01 16.13 20.92; H95 12.61 16.57 20.28; C96 6.18 15.07 18.87; C97 7.34 14.22 18.36; N98 7.71 13.12 19.23; C99 6.65 12.14 19.50; C100 5.93 11.59 18.27; H101 6.42 15.49 19.86; H102 5.26 14.50 18.96; H103 5.99 15.90 18.18; H104 8.23 14.85 18.24; H105 7.10 13.85 17.35; H106 5.90 12.56 20.20; H107 7.10 11.29 20.03; H108 6.64 11.24 17.52; H109 5.29 12.34 17.81; H110 5.29 10.75 18.56; C111 8.74 8.86 19.03; C112 9.57 9.71 20.00; N113 10.16 10.90 19.40; C114 11.31 10.64 18.54; C115 12.59 10.34 19.31; H116 8.31 8.00 19.55; H117 9.35 8.49 18.21; H118 7.93 9.45 18.60; H119 10.35 9.08 20.46; H120 8.93 10.02 20.84; H121 11.09 9.80 17.86; H122 11.46 11.51 17.90; H123 12.48 9.48 19.97; H124 13.41 10.13 18.61; H125 12.87 11.20 19.92; C126 11.24 11.76 23.38; C127 10.50 13.00 22.90; N128 9.39 12.69 22.01; C129 8.16 12.35 22.71; C130 7.32 13.57 23.09; H131 12.05 12.01 24.06; H132 11.66 11.22 22.52; H133 10.57 11.07 23.90; H134 11.19 13.66 22.38; H135 10.13 13.57 23.77; H136 7.54 11.68 22.09; H137 8.40 11.76 23.61; H138 6.42 13.27 23.64; H139 7.89 14.26 23.72; H140 7.02 14.10 22.19", "the saddle": "Si42 6.94 9.45 13.75; Si47 9.52 12.07 13.87; Si54 10.47 8.65 14.88; Si55 8.65 10.20 15.29; H79 8.20 9.20 16.35; Ta81 9.54 11.21 18.82; C82 11.47 14.72 18.97; C83 11.96 13.29 19.19; C84 13.20 13.03 18.33; C85 12.36 13.09 20.66; N86 10.89 12.36 18.87; H87 11.17 14.88 17.93; H88 12.26 15.44 19.21; H89 10.61 14.94 19.61; H90 14.00 13.72 18.62; H91 12.98 13.18 17.27; H92 13.56 12.00 18.46; H93 12.67 12.05 20.83; H94 11.53 13.31 21.33; H95 13.19 13.75 20.91; C96 7.58 13.81 17.90; C97 7.98 12.90 16.74; N98 8.22 11.49 17.12; C99 7.00 10.87 17.70; C100 5.70 11.01 16.92; H101 8.37 13.86 18.65; H102 6.66 13.48 18.38; H103 7.41 14.82 17.52; H104 8.91 13.28 16.30; H105 7.22 12.94 15.95; H106 6.82 11.27 18.71; H107 7.21 9.79 17.81; H108 5.83 10.75 15.87; H109 5.30 12.03 16.98; H110 4.95 10.33 17.34; C111 9.67 7.02 18.50; C112 9.52 8.31 19.29; N113 10.38 9.43 18.86; C114 11.81 9.12 18.83; C115 12.39 8.75 20.19; H116 8.97 6.28 18.89; H117 10.68 6.61 18.58; H118 9.45 7.19 17.45; H119 9.68 8.11 20.36; H120 8.48 8.64 19.20; H121 12.00 8.31 18.11; H122 12.32 10.01 18.44; H123 11.97 7.81 20.57; H124 13.47 8.62 20.11; H125 12.19 9.54 20.92; C126 9.34 12.35 22.78; C127 8.79 12.73 21.40; N128 8.56 11.59 20.52; C129 7.57 10.65 21.06; C130 6.21 11.27 21.39; H131 9.60 13.25 23.34; H132 10.24 11.74 22.67; H133 8.61 11.79 23.37; H134 9.50 13.39 20.90; H135 7.86 13.31 21.52; H136 7.40 9.85 20.33; H137 7.96 10.14 21.95; H138 5.50 10.49 21.65; H139 6.28 11.95 22.25; H140 5.82 11.84 20.55", "the path's end": "Si42 6.90 9.42 13.78; Si47 9.55 12.13 13.81; Si54 10.41 8.67 15.00; Si55 8.68 10.31 15.10; H79 8.68 8.14 16.57; Ta81 9.42 8.90 18.22; C82 10.99 12.26 20.01; C83 11.55 10.89 19.63; C84 12.76 11.11 18.71; C85 12.00 10.17 20.91; N86 10.55 10.09 18.97; H87 10.68 12.82 19.12; H88 11.76 12.85 20.53; H89 10.13 12.16 20.68; H90 13.55 11.66 19.24; H91 12.46 11.69 17.84; H92 13.17 10.16 18.37; H93 12.47 9.21 20.66; H94 11.14 9.97 21.55; H95 12.72 10.77 21.46; C96 7.95 12.45 18.61; C97 8.46 12.09 17.23; N98 8.22 10.66 16.84; C99 6.83 10.25 17.18; C100 5.70 11.03 16.55; H101 8.30 11.73 19.36; H102 6.86 12.50 18.65; H103 8.34 13.44 18.88; H104 9.54 12.25 17.18; H105 8.00 12.76 16.49; H106 6.74 10.29 18.26; H107 6.76 9.20 16.91; H108 5.89 11.26 15.50; H109 5.53 11.98 17.06; H110 4.78 10.45 16.60; C111 10.43 4.96 17.45; C112 9.83 5.93 18.45; N113 10.49 7.23 18.50; C114 11.92 7.15 18.73; C115 12.31 6.43 20.03; H116 9.79 4.07 17.36; H117 11.43 4.62 17.74; H118 10.51 5.41 16.45; H119 9.82 5.47 19.45; H120 8.78 6.09 18.18; H121 12.42 6.65 17.88; H122 12.31 8.17 18.75; H123 12.04 5.37 20.00; H124 13.39 6.50 20.19; H125 11.80 6.89 20.88; C126 8.46 8.24 22.02; C127 8.05 9.27 20.98; N128 8.03 8.75 19.62; C129 7.03 7.70 19.38; C130 5.58 8.09 19.67; H131 8.53 8.71 23.01; H132 9.43 7.82 21.76; H133 7.74 7.42 22.10; H134 8.75 10.10 20.99; H135 7.06 9.69 21.24; H136 7.10 7.40 18.32; H137 7.27 6.79 19.96; H138 4.92 7.28 19.35; H139 5.42 8.26 20.73; H140 5.29 9.00 19.13"}, "notes_on_the_results": {"doubts": ["Si55–H79 parted between intermediate 1 and the path's end, where no saddle was located, so the saddles given are those of other parts of the step.", "Another proposed path, which might be lower, came to nothing in DFT. The path has a hump, beyond which no minimum was found.", "In the saddle the molecule comes within 2.7 Å of its periodic image, so the values are those of a crowded layer."]}, "run_times": ["search for the step's paths with the learned potential PET-MAD and D3(BJ) (140 atoms): 10,171 s on 16 vCPUs (AMD EPYC).", "first guesses at the step's saddles with the learned potential PET-MAD and D3(BJ) (140 atoms): 773 s on 16 vCPUs (AMD EPYC).", "searches for saddles and their ends with a learned potential, and not DFT, 3 runs (140 atoms): 6 to 390 s each on one shared H100.", "relaxations with a learned potential, and not DFT, 2 runs (94 to 140 atoms): 22 to 60 s each on one shared H100.", "checks of the proposed structures with the learned potential PET-MAD and D3(BJ), 2 runs (140 atoms): 349 to 639 s each on 8 vCPUs (AMD EPYC).", "search for the lowest product with the learned potential PET-MAD and D3(BJ) (140 atoms): 738 s on 16 vCPUs (Intel Xeon).", "single points of a molecule or a capped cluster in HSE06-D3(BJ), ωB97M-V, r²SCAN+rVV10, in a triple-zeta basis, in PySCF, 2 runs (14 to 28 atoms): 81 to 227 s each on 8 vCPUs (AMD EPYC).", "single points of a molecule or a capped cluster in HSE06-D3(BJ), ωB97M-V, r²SCAN+rVV10, in a triple-zeta basis, in PySCF (60 atoms): 1,024 s on 32 vCPUs (AMD EPYC).", "single points of a molecule or a capped cluster in HSE06-D3(BJ), ωB97M-V, r²SCAN+rVV10, in a triple-zeta basis, in PySCF, in which at least one calculation stopped for want of memory, 3 runs (74 atoms): 101 to 114 s each on 32 vCPUs (AMD EPYC, Intel Xeon).", "single points of a molecule or a capped cluster in HSE06-D3(BJ), ωB97M-V, r²SCAN+rVV10, in a triple-zeta basis, in PySCF, in which at least one calculation stopped for want of memory, 3 runs (74 atoms): 237 to 300 s each on 60 vCPUs (AMD EPYC, Intel Xeon).", "single points of a molecule or a capped cluster in HSE06-D3(BJ), ωB97M-V, r²SCAN+rVV10, in a triple-zeta basis, in PySCF (46 atoms): 657 s on 16 vCPUs (AMD EPYC)."]}